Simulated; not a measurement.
{"series": "Guests put into the same voids of amorphous TiB₂, in which only the guest changes", "guest": "In", "host": "amorphous TiB₂", "what": "One extra In atom, put in turn into each cell's roomiest void and the roomiest that lies 4.5 Å or more from that, and the lowest way that was found out of the place in which it comes to rest. That can be the site of a host atom, which it has pushed away. These are single hops, often uphill or with neighbours moving too, and not a path across the film.", "method": "Plane-wave PAW DFT in our DFT code, in neutral cells at the host's own lattice, with a Gaussian smearing of 0.1 eV and no vibrational terms. r²SCAN relaxed the atoms to about 0.025 eV/Å, and ran climbing-image elastic bands to 0.06, at the one k-point (¼, ¼, ¼) and without the program's default test that a top has only one unstable direction. Its energies are single points with a search for lower electronic states, on a shifted 2×2×2 mesh, with a smooth cutoff centred on 510 eV, and are extrapolated to no smearing. PBEsol and RPBE have the same structures, scaled to the host's volume in that functional, with no relaxation or search of their own, so a very low barrier can come out negative. They start from r²SCAN's state, or for a foreign guest from V to Ni afresh, with a moment on it.", "search": "The learned potential PET-MAD-S 1.6 let the guest fall, up to six times, to any lower state that it found within 2 Å or behind a barrier under 0.3 eV. It then pulled it in up to 16 directions until it rested in a well 2 Å or more away, and relaxed up to six of those paths. r²SCAN ran up to four of the lowest. From r²SCAN's start, another learned potential then made bands to up to 32 points around the guest, and r²SCAN ran up to three of the lowest. Where r²SCAN met a lower start, both searches proposed again from there, for up to six rounds in all. r²SCAN's lowest band from the last start that moves the guest 1.8 Å or more is given, with any that ends in a well preferred. In 2 of the voids a like guest's result pointed to a much lower path or site, so its path, or its whole structure with this guest in its place, was tried too, with more rounds from any lower start. ", "definitions": "The solution energy is the cell's with the guest, less the host's and that of an atom of the guest's element. Where the host relaxed to a lower state once the guest was taken out, that state is the reference (host_settled_by_eV). The barrier is the path's top over its start, and the top over the element is the sum of those two. Any settling of the glass along the path counts in its top and end. Where the guest's resting place includes the chief moves of a still lower state, which the same cell reached once a guest was taken out in another run, that one is the reference (host_settled_in_another_run_by_eV). An element's reference is its crystal, relaxed in each functional: body-centred tetragonal In. A rate is (kT/h) exp(−barrier/kT), with that prefactor assumed, for a guest that is already at the start. It ignores the hop back, and so is no rate of diffusion. Neighbours lie within 0.45 Å of the sum of the two covalent radii. Charges and volumes are Bader's, and are null where the program warned of unstable basins at or beside the guest, and for Be, whose charges proved erratic. Moments are Hirshfeld's, and in a host that is otherwise no magnet a small one on the cell alone may be an artefact. atoms_near lists those within 3.6 Å of the guest, by their x, y and z from it in Å. band is at the one k-point, and gives each image's distance of the guest from its start in Å, and its energy in eV. Of the other bands, an unfinished one was usually stopped as too high, so its top is no saddle, and one to no well ends under 0.05 eV below its top. band's_warnings are the program's own codes. estimated_change_at_a_relaxed_volume_eV comes from the pressures and the bulk modulus, and isn't included in any value.", "lab_check": "This missed its check. It rests on three loose measurements of Cu's activation energy, with a mark of 25% on average. The last probably includes the energy of solution, and our mean top over the element is 58% under it. We found no value that we could use for amorphous Ta–N, Ta–Si–N, Ti–Si–N, W–N or a carbide. In 32 scored cases in metallic glasses the same barrier was on average 53% off, and too low in all. So these single hops' barriers and rates shouldn't be taken for those of long-range diffusion. No solution energy was checked.", "known_errors": "Sites differ, so in nitrides and carbides a case's mean solution energy has a standard error of about 0.24 eV (34% of its typical size), and its mean barrier one of 0.23 eV (18%). In other hosts those are 0.16 eV (26%) and 0.18 eV (16%). A missed path leaves a barrier too high, and a missed site leaves a solution energy too high and usually its barrier too low. A settling of the glass that no run exposed counts as binding, and leaves a solution energy too low. The later rounds of the search lowered the first round's top by over 0.1 eV in 161 of 791 voids. In 5% of hops the motion across the top is chiefly the host's, so the barrier of the guest's own step may differ. In 15 cases, a search twice as hard from another seed moved 90 solution energies by a mean of 0.24 eV (31% of their mean size): 22 down and 14 up by over 0.1 eV, and at worst by 2.0. It moved 88 barriers by a mean of 0.29 eV (22% of their mean size): 22 down and 24 up by over 0.1 eV, and at worst by 2.5. It moved those 15 cases' mean barriers by a mean of 0.16 eV (12% of their mean size). Going from the one k-point to the mesh moved 1309 barriers of voids and vacancies by a mean of 0.05 eV (5% of their mean size), and a 3×3×3 mesh then moved 16 voids' barriers by a mean of 0.02 eV (1% of their mean size). VASP's r²SCAN, on the same structures, differed from 23 barriers by a mean of 0.005 eV (0.5% of their mean size). The test of a top's order left 13 voids' barriers unchanged, 12 of them in metallic glasses. Three more, in trial cells of nitrides, gave no comparison, as the repeat found a lower start. No larger cell was tried.", "the_host": {"cells": "3 periodic cells with no surface, chosen from four or five for a low energy and no strong Bragg peak, though so small a cell can be partly ordered or demixed. Learned potentials quenched them from the melt (NEP89, under 1 GPa, at about 100 and 500 K/ps). The learned PET-MAD-S 1.6 annealed each briefly and kept whichever of 450 or more local disturbances, swaps of unlike atoms among them, lowered it, and r²SCAN relaxed it to about zero stress. Such a glass can still settle further, and a deposited film can be more porous, less pure or crystalline.", "atoms_in_a_cell": {"B": 80, "Ti": 40}, "in_r²SCAN_without_spin": {"density_g_cm3": 4.17, "one_cell's_rough_bulk_modulus_GPa": 210, "states_at_the_Fermi_level_per_eV_and_atom": 0.28, "mean_Bader_charges_e": {"B": -0.72, "Ti": 1.43}}}, "over_the_voids": {"solution_energy_eV": {"count": 6, "mean": {"r²SCAN": 1.16, "PBEsol": 0.91, "RPBE": 1.27}, "r²SCAN's_range": [-0.27, 2.59], "r²SCAN's_standard_error": 0.47, "methods'_agreement_beyond_0.05_eV": {"on_each_member's_sign": {"agree": 5, "disagree": 1}, "on_each_pair's_order": {"agree": 14, "disagree": 0, "too_close_to_tell": 1}}}, "barrier_eV": {"count": 6, "mean": {"r²SCAN": 3.4, "PBEsol": 3.46, "RPBE": 3.26}, "r²SCAN's_range": [2.04, 5.04], "r²SCAN's_standard_error": 0.5, "methods'_agreement_beyond_0.05_eV": {"on_each_member's_sign": {"agree": 6, "disagree": 0}, "on_each_pair's_order": {"agree": 15, "disagree": 0}}}, "top_over_the_element_eV": {"count": 6, "mean": {"r²SCAN": 4.56, "PBEsol": 4.37, "RPBE": 4.53}, "r²SCAN's_range": [2.65, 6.85], "r²SCAN's_standard_error": 0.57, "methods'_agreement_beyond_0.05_eV": {"on_each_member's_sign": {"agree": 6, "disagree": 0}, "on_each_pair's_order": {"agree": 14, "disagree": 1}}}}, "voids": [{"cell": 1, "solution_energy_eV": {"PBEsol": -0.19, "RPBE": 0.3}, "barrier_eV": {"r²SCAN": 3.52, "PBEsol": 3.62, "RPBE": 3.41}, "top_over_the_element_eV": {"PBEsol": 3.43, "RPBE": 3.71}, "end_over_start_eV": {"r²SCAN": -1.76, "PBEsol": -1.89, "RPBE": -1.65}, "barrier_in_VASP_on_the_same_structures_eV": {"r²SCAN": 3.5}, "log10_of_the_hop's_rate_per_s": {"100 °C": {"r²SCAN": -34.6, "PBEsol": -36.0, "RPBE": -33.1, "spread": 2.9}, "400 °C": {"r²SCAN": -13.2, "PBEsol": -14.0, "RPBE": -12.4, "spread": 1.6}}, "host_settled_in_another_run_by_eV": {"r²SCAN": 0.66}, "in_r²SCAN": {"start's_distance_from_the_void_Å": 1.2, "at_the_start": {"neighbours": {"B": {"count": 5, "shortest_Å": 2.36, "mean_Å": 2.47}, "Ti": {"count": 7, "shortest_Å": 2.93, "mean_Å": 3.15}}, "charge_e": 0.71, "volume_Å³": 16.6, "moment_μB": 0.0, "atoms_near": "B 2.36 -0.08 -0.01; B -2.07 -0.73 0.97; B 1.85 1.51 -0.45; B -1.32 2.03 -0.52; B -0.74 -2.15 -1.43; B -2.22 -1.49 -0.64; B 0.29 -1.10 -2.56; B -1.53 1.24 -2.06; B -1.88 1.93 1.10; Ti 1.56 -2.24 -1.06; B -0.13 0.56 -2.93; Ti 0.73 -0.31 2.89; Ti -0.99 -2.77 0.78; Ti 0.36 2.62 -1.83; Ti 2.19 0.32 -2.44; Ti 0.35 3.01 1.31; Ti -3.21 0.62 -0.49; B -0.97 1.78 2.70; B -1.94 -1.35 2.55; B 3.13 -0.12 1.52; B 0.01 -2.43 2.64"}, "host_atoms_displaced_over_1_Å_at_the_start": {"B": 7, "Ti": 2}, "rise_in_the_cell's_pressure_on_insertion_GPa": 2.4, "estimated_change_at_a_relaxed_volume_eV": {"solution_energy": -0.19, "barrier": -0.32}, "at_the_top": {"neighbours": {"B": {"count": 5, "shortest_Å": 2.25, "mean_Å": 2.31}, "Ti": {"count": 6, "shortest_Å": 2.48, "mean_Å": 2.96}}, "charge_e": 0.29, "volume_Å³": 18.0, "moment_μB": 0.0, "cell's_moment_μB": 0.6, "atoms_near": "B 1.66 -0.30 1.50; B 1.07 -1.17 -1.61; B 0.53 0.39 -2.16; B 2.01 -1.13 -0.01; B 0.90 1.82 -1.41; Ti -2.12 -0.90 0.91; Ti -1.09 2.37 -0.06; B -2.50 1.19 1.09; Ti 1.90 2.24 0.57; Ti -0.10 1.00 2.82; B 3.15 0.17 0.74; Ti 2.79 0.40 -1.68; Ti 0.67 -3.30 0.23; B 1.20 -0.92 3.04; B -3.26 1.09 -0.43; B -1.72 -0.53 3.03; B -2.68 1.13 -2.02; B 0.27 3.10 1.80"}, "moving_most_across_the_top": "B, 3.7 Å from the guest", "at_the_end": {"neighbours": {"B": {"count": 6, "shortest_Å": 2.42, "mean_Å": 2.54}, "Ti": {"count": 5, "shortest_Å": 2.78, "mean_Å": 3.04}}, "charge_e": 0.66, "volume_Å³": 16.4, "moment_μB": 0.0}, "jump_Å": 2.14, "neighbours_left_behind": 8, "other_atoms_that_moved_over_1_Å": ["Ti 3.6"], "band": [[0.0, 0.0], [0.1, 0.24], [0.2, 1.0], [0.3, 1.36], [1.6, 3.14], [2.2, 3.28], [2.4, 2.95], [2.6, 2.94], [2.5, -0.21], [2.1, -1.69], [2.1, -2.01]], "moved_with_spin": false, "rise_in_the_cell's_pressure_from_start_to_top_GPa": 2.1}}, {"cell": 1, "doubts": ["Some of these results are doubtful; see the notes after them."], "solution_energy_eV": {"r²SCAN": -0.27, "PBEsol": -0.68, "RPBE": -0.12}, "barrier_eV": {"r²SCAN": 5.04, "PBEsol": 5.05, "RPBE": 4.82}, "top_over_the_element_eV": {"r²SCAN": 4.77, "PBEsol": 4.36, "RPBE": 4.7}, "end_over_start_eV": {"r²SCAN": 4.11, "PBEsol": 4.17, "RPBE": 4.01}, "log10_of_the_hop's_rate_per_s": {"100 °C": {"r²SCAN": -55.2, "PBEsol": -55.3, "RPBE": -52.2}, "400 °C": {"r²SCAN": -24.6, "PBEsol": -24.6, "RPBE": -22.9, "spread": 1.7}}, "host_settled_by_eV": {"r²SCAN": 2.0}, "in_r²SCAN": {"start's_distance_from_the_void_Å": 1.3, "at_the_start": {"neighbours": {"B": {"count": 3, "shortest_Å": 2.49, "mean_Å": 2.56}, "Ti": {"count": 7, "shortest_Å": 2.86, "mean_Å": 3.0}}, "charge_e": 0.31, "volume_Å³": 18.1, "moment_μB": 0.0, "atoms_near": "B -0.03 2.31 0.94; B -2.31 0.68 0.86; B -0.04 -2.62 -0.11; B 1.46 -2.19 -0.76; B 1.09 0.26 2.57; B 2.50 -0.85 -1.01; Ti 0.80 2.50 -1.14; Ti -0.89 -1.24 2.45; Ti -2.67 -0.34 -1.12; Ti 0.29 0.03 -2.90; B 2.45 0.84 -1.35; B -1.51 -2.31 -1.13; Ti 1.90 -1.88 1.44; Ti 2.55 1.27 1.09; B -1.51 2.13 1.76; B -1.96 0.65 2.42; B -0.99 1.74 -2.59; Ti -2.16 2.54 -0.41; B 1.88 -1.83 -2.34; B 1.02 2.34 2.47"}, "host_atoms_displaced_over_1_Å_at_the_start": {"B": 6, "Ti": 1}, "rise_in_the_cell's_pressure_on_insertion_GPa": 1.28, "estimated_change_at_a_relaxed_volume_eV": {"solution_energy": -0.14, "barrier": -0.36}, "at_the_top": {"neighbours": {"B": {"count": 4, "shortest_Å": 2.15, "mean_Å": 2.43}, "Ti": {"count": 7, "shortest_Å": 2.51, "mean_Å": 3.03}}, "charge_e": 0.24, "volume_Å³": 19.0, "moment_μB": 0.0, "atoms_near": "B 1.26 -1.71 -0.31; B 2.23 -0.55 -0.92; Ti -1.45 1.49 -1.41; B -1.19 2.12 0.74; B -1.24 -0.86 -2.07; Ti 0.17 0.25 2.61; B 0.91 -2.28 1.17; B -2.50 -0.52 -0.96; Ti -2.65 0.51 1.29; Ti 2.83 -0.59 1.37; Ti 1.20 -1.75 -2.43; B -0.99 2.04 2.34; B -0.56 0.11 -3.22; Ti -1.33 -2.27 1.97; Ti -0.43 -3.20 -0.94; B 1.04 -1.86 2.79; B 3.29 0.65 -1.13; Ti 1.41 1.42 -2.96"}, "moving_most_across_the_top": "the guest", "at_the_end": {"neighbours": {"B": {"count": 4, "shortest_Å": 2.24, "mean_Å": 2.38}, "Ti": {"count": 8, "shortest_Å": 2.62, "mean_Å": 2.89}}, "charge_e": -0.34, "volume_Å³": 19.4, "moment_μB": 0.0}, "jump_Å": 3.09, "neighbours_left_behind": 7, "other_atoms_that_moved_over_1_Å": ["B 1.7", "B 1.4", "B 1.3"], "band": [[0.0, 0.0], [0.0, 0.24], [0.1, 1.15], [0.1, 2.1], [0.4, 3.22], [0.8, 4.14], [1.2, 4.93], [1.7, 5.2], [2.2, 4.98], [2.8, 4.37], [4.15]], "other_bands'_tops_eV": ["5.35"], "moved_with_spin": false, "rise_in_the_cell's_pressure_from_start_to_top_GPa": 2.19}, "notes_on_the_results": {"doubts": ["The host settled by 2.0 eV around this guest, so its cell is no longer quite the one that other guests met."]}}, {"cell": 2, "solution_energy_eV": {"r²SCAN": 1.68, "PBEsol": 1.38, "RPBE": 1.78}, "barrier_eV": {"r²SCAN": 2.81, "PBEsol": 3.06, "RPBE": 2.74}, "top_over_the_element_eV": {"r²SCAN": 4.49, "PBEsol": 4.45, "RPBE": 4.52}, "end_over_start_eV": {"r²SCAN": 2.46, "PBEsol": 2.62, "RPBE": 2.44}, "log10_of_the_hop's_rate_per_s": {"100 °C": {"r²SCAN": -25.0, "PBEsol": -28.5, "RPBE": -24.1, "spread": 4.4}, "400 °C": {"r²SCAN": -7.9, "PBEsol": -9.8, "RPBE": -7.3, "spread": 2.5}}, "in_r²SCAN": {"start's_distance_from_the_void_Å": 0.5, "at_the_start": {"neighbours": {"B": {"count": 6, "shortest_Å": 2.39, "mean_Å": 2.51}, "Ti": {"count": 5, "shortest_Å": 2.55, "mean_Å": 2.87}}, "charge_e": 0.37, "volume_Å³": 16.7, "moment_μB": 0.0, "cell's_moment_μB": 0.3, "atoms_near": "B 2.29 0.15 0.66; B 0.99 -1.69 -1.50; B 1.45 1.39 1.43; B -0.29 -0.68 2.42; Ti -2.32 1.04 -0.12; B 0.16 2.48 0.79; Ti 0.63 -2.34 1.02; B 2.39 -0.96 -0.58; B 0.51 -0.65 -2.63; Ti -1.44 -1.57 -1.90; B -1.83 -0.11 2.22; Ti 1.92 2.07 -0.77; B -1.75 0.78 -2.46; B -0.15 3.10 -0.79; B -1.14 2.29 -1.95; Ti -0.28 1.69 2.92; B -0.99 -3.38 -0.26; B -3.46 -0.75 -0.61; B 0.31 -3.34 -1.29"}, "host_atoms_displaced_over_1_Å_at_the_start": {}, "rise_in_the_cell's_pressure_on_insertion_GPa": 2.72, "estimated_change_at_a_relaxed_volume_eV": {"solution_energy": -0.12, "barrier": -0.18}, "at_the_top": {"neighbours": {"B": {"count": 5, "shortest_Å": 2.31, "mean_Å": 2.47}, "Ti": {"count": 5, "shortest_Å": 2.77, "mean_Å": 3.07}}, "charge_e": 0.45, "volume_Å³": 18.1, "moment_μB": 0.0, "cell's_moment_μB": 0.3, "atoms_near": "B -0.28 -0.24 2.28; B 1.03 -0.95 -1.93; B 2.22 0.94 0.28; B 2.33 -0.16 -1.00; B 1.36 2.06 1.11; B -1.78 0.39 2.05; Ti -2.17 1.68 -0.39; Ti -1.52 -0.78 -2.22; B -0.84 -2.63 -0.66; Ti -0.74 -2.33 1.51; B 0.51 0.11 -2.95; B 0.13 3.21 0.51; B 0.08 -2.68 -2.06; B 0.57 -1.51 2.97; Ti -2.90 -1.84 0.07; Ti -0.31 2.27 2.57; Ti 1.89 2.72 -1.07; Ti 2.25 -2.49 -0.97; Ti 2.03 0.32 2.90"}, "moving_most_across_the_top": "Ti, 2.9 Å from the guest", "at_the_end": {"neighbours": {"B": {"count": 3, "shortest_Å": 2.24, "mean_Å": 2.35}, "Ti": {"count": 6, "shortest_Å": 2.54, "mean_Å": 2.89}}, "charge_e": 0.17, "volume_Å³": 18.3, "moment_μB": 0.0}, "jump_Å": 3.84, "neighbours_left_behind": 10, "other_atoms_that_moved_over_1_Å": ["B 2.3", "Ti 2.0", "B 2.0", "Ti 1.2", "B 1.0"], "band": [[0.0, 0.0], [0.4, 0.35], [0.5, 1.57], [0.7, 1.96], [0.8], [1.7, 2.79], [3.8, 2.65]], "band's_warnings": ["neb_end_point"], "other_bands'_tops_eV": ["3.67", "4.63 (unfinished)"], "moved_with_spin": false, "rise_in_the_cell's_pressure_from_start_to_top_GPa": 1.57}}, {"cell": 2, "doubts": ["Some of these results are doubtful; see the notes after them."], "solution_energy_eV": {"r²SCAN": 0.6, "PBEsol": 0.27, "RPBE": 0.76}, "barrier_eV": {"r²SCAN": 2.04, "PBEsol": 1.98, "RPBE": 2.02}, "top_over_the_element_eV": {"r²SCAN": 2.65, "PBEsol": 2.25, "RPBE": 2.78}, "end_over_start_eV": {"r²SCAN": 1.76, "PBEsol": 1.68, "RPBE": 1.74}, "log10_of_the_hop's_rate_per_s": {"100 °C": {"r²SCAN": -14.7, "PBEsol": -13.9, "RPBE": -14.5, "spread": 0.8}, "400 °C": {"r²SCAN": -2.2, "PBEsol": -1.7, "RPBE": -2.0, "spread": 0.5}}, "host_settled_by_eV": {"r²SCAN": 0.65}, "in_r²SCAN": {"start's_distance_from_the_void_Å": 2.8, "at_the_start": {"neighbours": {"B": {"count": 6, "shortest_Å": 2.23, "mean_Å": 2.54}, "Ti": {"count": 7, "shortest_Å": 2.69, "mean_Å": 3.13}}, "charge_e": 0.68, "volume_Å³": 16.0, "moment_μB": 0.0, "atoms_near": "B -1.08 -1.94 -0.18; B 1.80 -0.54 -1.70; B 0.30 -2.45 0.76; B -0.37 -0.06 2.59; B -0.85 1.66 -1.86; B 0.75 -1.43 2.09; Ti 1.58 1.87 -1.12; B -0.01 2.53 1.01; B -1.39 2.36 0.03; B 0.13 1.52 2.39; B 2.93 -0.22 -0.44; Ti -2.75 -0.23 -1.09; Ti 0.56 -2.48 -1.58; Ti -1.58 -1.84 1.94; B 1.52 2.28 1.70; Ti 2.18 0.30 2.42; B 1.33 0.44 -3.03; Ti 2.62 -2.06 0.78; Ti -2.01 1.85 2.13; B -3.29 0.07 1.22; B -1.72 -2.70 -1.46; B -3.12 1.60 0.26; B -0.54 0.76 -3.40; B -2.43 2.23 -1.31"}, "host_atoms_displaced_over_1_Å_at_the_start": {"B": 3}, "rise_in_the_cell's_pressure_on_insertion_GPa": 2.03, "estimated_change_at_a_relaxed_volume_eV": {"solution_energy": -0.15, "barrier": -0.05}, "at_the_top": {"neighbours": {"B": {"count": 5, "shortest_Å": 2.21, "mean_Å": 2.35}, "Ti": {"count": 3, "shortest_Å": 2.6, "mean_Å": 2.68}}, "charge_e": 0.59, "volume_Å³": 16.2, "moment_μB": 0.0, "atoms_near": "B 1.08 -0.30 1.91; B 0.38 -2.01 -0.88; B -1.62 1.58 -0.58; B 0.09 2.26 -0.81; B 1.45 1.35 1.65; Ti -0.85 -0.22 -2.45; Ti -0.05 -2.30 1.36; Ti -0.67 2.23 1.51; B 1.41 2.38 0.27; B -2.32 -1.88 0.24; B -0.36 -0.58 2.94; B 2.20 -1.63 1.36; B 1.78 -2.54 -0.04; B -1.21 -2.78 -0.68; B 0.57 1.60 -2.70; B -0.98 2.20 -2.15; B -2.70 0.99 1.84; B -0.29 -2.80 -2.18"}, "moving_most_across_the_top": "the guest", "at_the_end": {"neighbours": {"B": {"count": 6, "shortest_Å": 2.23, "mean_Å": 2.46}, "Ti": {"count": 5, "shortest_Å": 2.55, "mean_Å": 2.84}}, "charge_e": 0.51, "volume_Å³": 15.4, "moment_μB": 0.0}, "jump_Å": 2.51, "neighbours_left_behind": 8, "other_atoms_that_moved_over_1_Å": ["B 2.8"], "band": [[0.0, 0.0], [0.1, 0.08], [0.1, 0.82], [0.2, 1.16], [0.2, 1.17], [0.2, 1.1], [0.2, 0.87], [0.2, 0.95], [0.9, 1.62], [1.6, 1.92], [2.5, 1.61]], "other_bands'_tops_eV": ["2.58", "3.66", "5.31 (unfinished)"], "moved_with_spin": false, "rise_in_the_cell's_pressure_from_start_to_top_GPa": 0.43}, "notes_on_the_results": {"doubts": ["The host settled by 0.7 eV around this guest, so its cell is no longer quite the one that other guests met."]}}, {"cell": 3, "solution_energy_eV": {"r²SCAN": 2.18, "PBEsol": 2.36, "RPBE": 2.29}, "barrier_eV": {"r²SCAN": 4.66, "PBEsol": 4.59, "RPBE": 4.39}, "top_over_the_element_eV": {"r²SCAN": 6.85, "PBEsol": 6.95, "RPBE": 6.68}, "end_over_start_eV": {"r²SCAN": 4.39, "PBEsol": 4.22, "RPBE": 4.21}, "log10_of_the_hop's_rate_per_s": {"100 °C": {"r²SCAN": -50.1, "PBEsol": -49.1, "RPBE": -46.4, "spread": 3.7}, "400 °C": {"r²SCAN": -21.8, "PBEsol": -21.2, "RPBE": -19.7, "spread": 2.1}}, "in_r²SCAN": {"start's_distance_from_the_void_Å": 1.7, "at_the_start": {"neighbours": {"B": {"count": 4, "shortest_Å": 2.35, "mean_Å": 2.52}, "Ti": {"count": 7, "shortest_Å": 2.7, "mean_Å": 2.95}}, "charge_e": 0.22, "volume_Å³": 18.0, "moment_μB": 0.0, "atoms_near": "B 0.73 1.11 -1.94; B -2.40 -0.40 -0.80; B 1.87 -1.73 -0.36; B 0.30 2.40 -0.97; Ti 1.89 -0.30 1.91; B -0.34 -2.00 1.82; Ti -1.06 -1.68 -1.98; Ti -2.23 -0.83 1.55; Ti -0.26 2.59 1.26; B -2.15 1.47 1.29; Ti 2.50 1.58 -0.65; Ti -1.65 1.65 -1.93; B -2.98 1.06 -0.04; B -0.01 0.45 -3.16; Ti 2.10 -0.80 -2.48; B -1.59 -2.83 0.89; B 1.43 1.93 2.38; B 0.01 1.47 3.12; B 1.24 -2.78 -1.73; B -1.65 1.04 2.92"}, "host_atoms_displaced_over_1_Å_at_the_start": {"B": 2, "Ti": 1}, "rise_in_the_cell's_pressure_on_insertion_GPa": 4.99, "estimated_change_at_a_relaxed_volume_eV": {"solution_energy": -0.42, "barrier": -0.35}, "at_the_top": {"neighbours": {"B": {"count": 4, "shortest_Å": 2.16, "mean_Å": 2.27}, "Ti": {"count": 6, "shortest_Å": 2.52, "mean_Å": 2.9}}, "charge_e": 0.17, "volume_Å³": 17.3, "moment_μB": 0.0, "atoms_near": "B 1.69 0.56 -1.22; B -1.99 -0.79 0.26; B -1.50 -0.31 1.76; B -1.22 -1.87 -0.94; Ti 0.93 0.97 2.13; Ti -0.26 -0.25 -2.53; B 1.92 -0.89 -1.97; B -0.24 -0.96 2.74; Ti 0.57 2.68 -1.03; Ti 2.24 -2.06 0.61; B 1.48 -1.07 2.53; Ti -1.04 -2.62 1.35; B 0.33 2.83 1.34; Ti -1.90 2.25 1.14; B -1.72 1.78 -2.20; B -1.16 0.65 3.05; B 2.84 -0.09 2.02; B -2.78 -2.12 -0.34; Ti -3.34 0.30 -1.16; B 2.81 1.81 -1.23"}, "moving_most_across_the_top": "the guest", "at_the_end": {"neighbours": {"B": {"count": 4, "shortest_Å": 2.14, "mean_Å": 2.33}, "Ti": {"count": 5, "shortest_Å": 2.54, "mean_Å": 2.65}}, "charge_e": 0.07, "volume_Å³": 16.2, "moment_μB": 0.0}, "jump_Å": 3.24, "neighbours_left_behind": 8, "other_atoms_that_moved_over_1_Å": ["B 1.7", "Ti 1.7", "B 1.4", "Ti 1.4"], "band": [[0.0, 0.0], [0.1, 0.93], [0.1, 1.6], [0.3, 2.34], [1.1, 3.89], [2.2, 4.77], [3.2, 4.35]], "other_bands'_tops_eV": ["5.20", "5.70", "5.56 (unfinished)", "6.05 (unfinished)"], "proposed_paths_that_gave_no_band": 2, "moved_with_spin": false, "rise_in_the_cell's_pressure_from_start_to_top_GPa": 1.81}}, {"cell": 3, "took_the_site_of_a_host_atom": "B", "solution_energy_eV": {"r²SCAN": 2.59, "PBEsol": 2.33, "RPBE": 2.6}, "barrier_eV": {"r²SCAN": 2.34, "PBEsol": 2.48, "RPBE": 2.17}, "top_over_the_element_eV": {"r²SCAN": 4.93, "PBEsol": 4.81, "RPBE": 4.77}, "end_over_start_eV": {"r²SCAN": 2.2, "PBEsol": 2.38, "RPBE": 2.08}, "log10_of_the_hop's_rate_per_s": {"100 °C": {"r²SCAN": -18.7, "PBEsol": -20.5, "RPBE": -16.4, "spread": 4.1}, "400 °C": {"r²SCAN": -4.4, "PBEsol": -5.4}}, "in_r²SCAN": {"start's_distance_from_the_void_Å": 1.1, "at_the_start": {"neighbours": {"B": {"count": 5, "shortest_Å": 2.32, "mean_Å": 2.47}, "Ti": {"count": 6, "shortest_Å": 2.75, "mean_Å": 2.91}}, "charge_e": 0.55, "volume_Å³": 15.6, "moment_μB": 0.0, "atoms_near": "B -1.40 1.85 -0.08; B 1.98 -1.08 -0.60; B 0.79 1.13 2.02; B -0.35 2.00 -1.52; B -0.44 0.59 -2.58; Ti 1.59 -1.08 1.96; Ti -2.58 -0.91 -0.38; B -1.59 -1.72 1.52; B -0.69 2.10 1.79; Ti 0.43 -1.51 -2.39; B 1.29 -2.56 0.15; B -1.63 -0.54 -2.35; Ti 0.51 2.93 0.34; Ti 1.84 1.16 -2.10; B 0.01 -2.74 1.35; B 3.07 0.25 -0.04; Ti -0.98 0.25 2.91; B -2.98 1.37 -0.15; B -0.47 -1.89 2.75; B 2.79 2.08 -0.22"}, "host_atoms_displaced_over_1_Å_at_the_start": {"B": 4}, "rise_in_the_cell's_pressure_on_insertion_GPa": 3.93, "estimated_change_at_a_relaxed_volume_eV": {"solution_energy": -0.26, "barrier": -0.4}, "at_the_top": {"neighbours": {"B": {"count": 3, "shortest_Å": 2.23, "mean_Å": 2.45}, "Ti": {"count": 6, "shortest_Å": 2.57, "mean_Å": 2.96}}, "charge_e": 0.33, "volume_Å³": 19.2, "moment_μB": 0.0, "atoms_near": "B 1.17 -0.64 1.79; B 1.77 -1.61 0.38; Ti -2.01 0.38 -1.56; Ti 0.64 1.55 2.12; B -1.50 1.09 1.97; Ti 0.58 -2.21 -1.54; B -1.41 2.52 -0.89; B -2.25 1.96 0.64; B -0.11 0.56 -3.08; Ti -0.81 -0.74 2.95; B -2.99 -0.88 0.51; B 2.85 -1.13 -0.98; B -2.05 -2.13 1.28; B 0.18 3.10 -0.95; Ti 0.14 -2.91 1.51; Ti 3.17 0.20 0.97; B -1.41 -1.61 -2.72; B 2.42 2.35 1.00; B 0.93 3.29 0.83; B 2.28 -1.86 1.99; B -3.52 0.66 -0.05"}, "moving_most_across_the_top": "the guest", "at_the_end": {"neighbours": {"B": {"count": 4, "shortest_Å": 2.25, "mean_Å": 2.45}, "Ti": {"count": 6, "shortest_Å": 2.57, "mean_Å": 2.85}}, "charge_e": 0.24, "volume_Å³": 19.0, "moment_μB": 0.0}, "jump_Å": 2.88, "neighbours_left_behind": 9, "other_atoms_that_moved_over_1_Å": ["B 3.6", "B 1.4", "B 1.4", "B 1.3", "Ti 1.1", "Ti 1.1", "B 1.0"], "band": [[0.0, 0.0], [0.3, 0.3], [0.5, 0.49], [0.8, 0.68], [1.1, 0.95], [0.8, 0.03], [0.7, 1.59], [0.7, 0.92], [0.9, 1.82], [2.2, 2.52], [2.9, 2.4]], "other_bands'_tops_eV": ["3.97", "5.34 (unfinished)"], "moved_with_spin": false, "rise_in_the_cell's_pressure_from_start_to_top_GPa": 2.35}}], "run_times": ["a search for paths on the learned potential PET-MAD-S 1.6 (121 atoms): 3,319 s on 16 vCPUs (Intel Xeon).", "r²SCAN relaxations and elastic bands in our DFT code, for a guest in a void, 15 runs (121 atoms): 12 to 95 s each on one H100.", "searches for saddles and their ends with a learned potential, and not DFT, 7 runs (121 atoms): 11 to 100 s each on one shared H100.", "searches for lower electronic states, and single points in r²SCAN, PBEsol and RPBE, in our DFT code, 10 runs (120 to 121 atoms): 22 to 103 s each on one H100.", "a search for paths on the learned potential PET-MAD-S 1.6, 2 runs (121 atoms): 1,126 to 1,163 s each on 4 vCPUs (AMD EPYC, Intel Xeon).", "r²SCAN relaxation of an element's crystal in our DFT code (1 atoms): 19 s on 8 vCPUs (AMD EPYC).", "PBEsol relaxation of an element's crystal in our DFT code (1 atoms): 16 s on 8 vCPUs (AMD EPYC).", "RPBE relaxation of an element's crystal in our DFT code (1 atoms): 20 s on 8 vCPUs (AMD EPYC).", "searches for lower electronic states, and single points in r²SCAN, PBEsol and RPBE, in our DFT code, 2 runs (120 atoms): 23 to 28 s each on one H200."]}